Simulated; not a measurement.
{"material": "HfNCl on In₂Se₃-tet", "family": "stacked monolayers of unlike semiconductors", "design": {"first": "In2Se3-tet", "second": "HfNCl"}, "what": "The band offsets of one monolayer on another. The barrier for an electron is the second sheet's conduction edge less the first's, and for a hole the first's valence edge less the second's. Where a sheet's two faces are of different elements, the one named last faces the other sheet. A polar sheet's free structure may be given either way up. No sheet's stability was tested. Structures are Cartesian, in Å.", "method": "Each free sheet is relaxed in r²SCAN+rVV10 within its structure type, after a rough relaxation in PBEsol. Its band edges against the vacuum are HSE06's, with r²SCAN's shift by spin–orbit coupling. A slightly strained common cell, relaxed in r²SCAN+rVV10, adds the dipole that joining makes. It stands for a twisted or incommensurate stack, on which the spacing and binding depend. The sheets' mixing of states and screening of each other are left out, as are excitons, and an alloy is one ordered cell. All is in VASP, without spin polarisation.", "check_against_measurements": {"summary": "No barrier for electrons was scored against a measurement in this family. Five between dichalcogenides of Mo, W or Pt were missed by 0.07 eV on average (Baranowski 2017, Li 2021, Catanzaro 2023, Zhao 2024, Zhang 2025). The one that was found for another sheet, from MoS₂ into BN, is converted from two measurements for holes that disagree (Xing 2020, Huberich 2026), and the calculation is 1.3 eV under their mean. The barrier for holes failed its check, mostly through doubtful measurements that it missed by up to 2.8 eV, as from WSe₂ into SnS₂ (Zribi 2019). It was 0.4 to 0.5 eV too small into BN from three dichalcogenides (Ulstrup 2019, Sushko 2020, Magorrian 2022), and 0.4 too large from MoSe₂ into PbI₂ (Xiao 2020). From WS₂ into GaS it is 0.97 eV, against 0.58 for stoichiometric GaS and 0.92 for a sulphur-poor film (Lu 2021). The least change below is a guess from those misses. No binding energy was checked.", "properties": {"barrier for electrons": {"bar": "unchecked", "least_change_taken_as_resolved": "0.6 eV"}}, "failed": {"barrier for holes": "an error in a change of 1.12 eV, against a bar of 0.35 and 1.07 for predicting no change, mostly through three doubtful measurements among nine"}}, "caution": "Some of these results are doubtful; see the notes after them.", "first": {"name": "In2Se3-tet", "formula": "In2Se3", "structure_type": "the polar α form, whose octahedral In is nearer the other sheet for oct, and whose tetrahedral In for tet", "edges_against_the_facing_vacuum_eV": {"r2SCAN": {"valence": -5.31, "conduction": -4.104}, "HSE06": {"valence": -5.556, "conduction": -3.999}, "HSE06_with_spin_orbit_shift": {"valence": -5.501, "conduction": -3.997}}, "edges_in_this_cell's_zone": ["Γ", "Γ"], "gap_eV": 1.504, "least_direct_gap_eV": 1.504, "vacuum_rise_from_far_to_facing_side_eV": -1.433, "before_relaxing": {"symbols": ["Se", "In", "Se", "In", "Se"], "cell": [[4.0348, 0.0, 0.0], [-2.0174, 3.494239, 0.0], [0.0, 0.0, 20.217328]], "positions": [[0.0, 0.0, 7.0], [0.0, 2.329493, 8.199109], [0.0, 2.329493, 10.819109], [2.0174, 1.164746, 12.018218], [0.0, 0.0, 13.217328]]}, "relaxed": {"symbols": ["Se", "In", "Se", "In", "Se"], "cell": [[4.032916, 0.0, 0.0], [-2.016458, 3.492607, 0.0], [0.0, 0.0, 20.744168]], "positions": [[0.0, 0.0, 7.0], [-0.0, 2.328405, 8.237844], [-0.0, 2.328405, 10.748834], [2.016458, 1.164202, 12.42927], [0.0, 0.0, 13.744168]]}}, "second": {"name": "HfNCl", "formula": "HfNCl", "structure_type": "like β-ZrNCl", "edges_against_the_facing_vacuum_eV": {"r2SCAN": {"valence": -6.909, "conduction": -4.247}, "HSE06": {"valence": -7.413, "conduction": -4.01}, "HSE06_with_spin_orbit_shift": {"valence": -7.421, "conduction": -4.048}}, "edges_in_this_cell's_zone": ["0.06 Å⁻¹ from Γ", "K"], "gap_eV": 3.373, "least_direct_gap_eV": 3.602, "vacuum_rise_from_far_to_facing_side_eV": -0.0, "before_relaxing": {"symbols": ["Cl", "Hf", "N", "N", "Hf", "Cl"], "cell": [[3.62, 0.0, 0.0], [-1.81, 3.135012, 0.0], [0.0, 0.0, 20.081532]], "positions": [[1.81, 1.045004, 7.0], [0.0, 0.0, 8.740766], [-0.0, 2.090008, 9.190766], [0.0, 0.0, 10.890766], [-0.0, 2.090008, 11.340766], [1.81, 1.045004, 13.081532]]}, "relaxed": {"symbols": ["Cl", "Hf", "N", "N", "Hf", "Cl"], "cell": [[3.563949, 0.0, 0.0], [-1.781974, 3.08647, 0.0], [0.0, 0.0, 20.210818]], "positions": [[1.781974, 1.028823, 7.0], [0.0, -0.0, 8.801975], [0.0, 2.057647, 9.250031], [0.0, -0.0, 10.960787], [0.0, 2.057647, 11.408844], [1.781974, 1.028823, 13.210818]]}}, "alignment": "type II, with electrons in HfNCl and holes in In₂Se₃-tet, 1.38 eV apart", "barriers_from_first_into_second_eV": {"electron": -0.122, "hole": 1.991}, "stack": {"principal_strains": [[0.0103, 0.0103], [-0.01, -0.01]], "spacing_A": 3.442, "rigid_binding_meV_per_A2": 11.87, "rise_of_second_sheet_by_the_dipole_eV": -0.071, "before_relaxing": {"symbols": ["Se", "In", "Se", "In", "Se", "Se", "In", "Se", "In", "Se", "Se", "In", "Se", "In", "Se", "Cl", "Hf", "N", "N", "Hf", "Cl", "Cl", "Hf", "N", "N", "Hf", "Cl", "Cl", "Hf", "N", "N", "Hf", "Cl", "Cl", "Hf", "N", "N", "Hf", "Cl"], "cell": [[7.056916, 0.0, 0.0], [3.528458, 6.11147, 0.0], [0.0, 0.0, 30.230986]], "positions": [[0.0, 0.0, 13.744168], [2.352306, 0.0, 12.506324], [2.352306, 0.0, 9.995334], [4.70461, 4.074313, 8.314898], [0.0, 0.0, 7.0], [3.528458, 2.037157, 13.744168], [5.880764, 2.037157, 12.506324], [5.880764, 2.037157, 9.995334], [4.70461, 0.0, 8.314898], [3.528458, 2.037157, 7.0], [7.056916, 4.074313, 13.744168], [2.352306, 4.074313, 12.506324], [2.352306, 4.074313, 9.995334], [1.176152, 2.037157, 8.314898], [7.056916, 4.074313, 7.0], [2.074229, 1.188579, 23.230986], [2.074229, 3.225735, 21.429011], [3.838458, 2.207157, 20.980955], [2.074229, 3.225735, 19.270199], [3.838458, 2.207157, 18.822142], [2.074229, 1.188579, 17.020168], [5.602687, 1.188579, 23.230986], [5.602687, 3.225735, 21.429011], [7.366917, 2.207157, 20.980955], [5.602687, 3.225735, 19.270199], [7.366917, 2.207157, 18.822142], [5.602687, 1.188579, 17.020168], [3.838458, 4.244314, 23.230986], [0.31, 0.17, 21.429011], [5.602688, 5.262892, 20.980955], [0.31, 0.17, 19.270199], [5.602688, 5.262892, 18.822142], [3.838458, 4.244314, 17.020168], [7.366916, 4.244314, 23.230986], [3.838458, 0.17, 21.429011], [9.131146, 5.262892, 20.980955], [3.838458, 0.17, 19.270199], [9.131146, 5.262892, 18.822142], [7.366916, 4.244314, 17.020168]]}, "relaxed": {"symbols": ["Se", "In", "Se", "In", "Se", "Se", "In", "Se", "In", "Se", "Se", "In", "Se", "In", "Se", "Cl", "Hf", "N", "N", "Hf", "Cl", "Cl", "Hf", "N", "N", "Hf", "Cl", "Cl", "Hf", "N", "N", "Hf", "Cl", "Cl", "Hf", "N", "N", "Hf", "Cl"], "cell": [[7.056916, 0.0, 0.0], [3.528458, 6.11147, 0.0], [0.0, 0.0, 30.412174]], "positions": [[0.000449, 0.000506, 13.716785], [2.352224, 0.001648, 12.492939], [2.353303, 0.000539, 9.975034], [4.705161, 4.072631, 8.297247], [-6e-05, -0.000455, 7.000959], [3.530223, 2.037525, 13.717983], [5.878794, 2.035923, 12.492017], [5.879652, 2.037176, 9.974412], [4.703168, 0.000202, 8.297347], [3.528221, 2.036994, 7.0], [7.05359, 4.072154, 13.698818], [2.35379, 4.07306, 12.4935], [2.352118, 4.072942, 9.975473], [8.23376, 2.037968, 8.297331], [7.056859, 4.074124, 7.000588], [2.076066, 1.189725, 23.41206], [2.074643, 3.22539, 21.603498], [3.838625, 2.207184, 21.139611], [2.074894, 3.224572, 19.427054], [3.838196, 2.207155, 18.965232], [2.071344, 1.18735, 17.147557], [5.604632, 1.189681, 23.412064], [5.602365, 3.225463, 21.603471], [7.366933, 2.207055, 21.139364], [5.601168, 3.225136, 19.426843], [7.366476, 2.207011, 18.967753], [5.600931, 1.191193, 17.145672], [3.840329, 4.245573, 23.412061], [0.309832, 0.169847, 21.603156], [5.602655, 5.262883, 21.139328], [0.308842, 0.169584, 19.426021], [5.602213, 5.262883, 18.967778], [3.839237, 4.242369, 17.145664], [7.368746, 4.245458, 23.412174], [3.838399, 0.170416, 21.603501], [9.13087, 5.262657, 21.139339], [3.837708, 0.17141, 19.427017], [9.130182, 5.262367, 18.967665], [7.370998, 4.246758, 17.171969]]}}, "notes_on_the_results": {"warnings": ["One barrier is too near zero for this method to settle the type of alignment."]}, "run_times": ["r²SCAN+rVV10 relaxation of a free sheet in VASP, on 8×8 k-points (5 atoms): 721 s on 16 vCPUs (AMD EPYC).", "r²SCAN and HSE06 bands of a free sheet in VASP, on 12×12 k-points (5 atoms): 525 s on 16 vCPUs (Intel Xeon).", "r²SCAN bands of a free sheet with spin–orbit coupling in VASP, on 24×24 k-points (5 atoms): 746 s on 16 vCPUs (AMD EPYC).", "r²SCAN+rVV10 relaxation of a free sheet in VASP, on 9×9 k-points (6 atoms): 499 s on 16 vCPUs (AMD EPYC).", "r²SCAN and HSE06 bands of a free sheet in VASP, on 18×18 k-points (6 atoms): 1,221 s on 16 vCPUs (AMD EPYC).", "r²SCAN bands of a free sheet with spin–orbit coupling in VASP, on 36×36 k-points (6 atoms): 380 s on 16 vCPUs (AMD EPYC).", "r²SCAN+rVV10 search for the stack's spacing in VASP, on 3×3 k-points (39 atoms): 3,424 s on 16 vCPUs (AMD EPYC).", "r²SCAN+rVV10 relaxation of the stack in VASP, on 3×3 k-points (39 atoms): 2,141 s on 16 vCPUs (AMD EPYC).", "r²SCAN+rVV10 energy and dipole of the stack in VASP, on 3×3 k-points (39 atoms): 628 s on 16 vCPUs (Intel Xeon).", "r²SCAN+rVV10 energy and dipole of the stack's lower sheet in VASP, on 3×3 k-points (15 atoms): 218 s on 16 vCPUs (Intel Xeon).", "r²SCAN+rVV10 energy and dipole of the stack's upper sheet in VASP, on 3×3 k-points (24 atoms): 326 s on 16 vCPUs (AMD EPYC)."]}